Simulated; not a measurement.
{"formula": "Mg2Pd4Cu2B", "space_group": "I4/mmm", "property": "optical response and colour of a metal", "method": {"name": "r²SCAN", "program": "dft", "known_error": "In our tests on 21 metals, its reflectance near 633 nm missed the measured one by 4 percentage points in the median, but by 19 to 28 in copper, TiN and AuAl₂, and in an earlier test by 38 in VN."}, "notes": ["The spectrum is that of independent particles, without local fields or spin–orbit coupling. The free electrons' damping isn't calculated, but taken as 0.1 eV. The transitions between bands are smeared by 0.1 eV, and their lifetimes, which would smooth peaks and dips, are left out.", "A reflectance is a flat surface's at normal incidence, and the colour is that of its mirror reflection in daylight. They and ε are means over polarisations. The film is free-standing and has that mean ε, and the sunlight is AM1.5G. The sphere is far smaller than the wavelength, and a value for a range is a mean over photon energy.", "r²SCAN puts the filled d bands of Cu too high, so any transitions from them begin too low, in a true metal by some tenths of an eV.", "The lowest plasmon is taken as the first energy at which ε₁ rises through zero with an ε₂ under 2, or under 5 if that zero is sharp. The strongest peak of energy loss can lie far higher. Over 8 eV ε₁ often grazes zero, so the plasmon can be many eV wide, and another zero could have counted. Its energy hasn't been tested against measurement."], "values": {"unscreened_plasma_energy_of_free_electrons_eV": 4.94, "least_unscreened_plasma_energy_over_polarisations_eV": 4.61, "polarisation_of_plasmon_and_onset": "along c", "lowest_plasmon_eV": 13.15, "interband_onset_eV": null, "reflectance_percent": {"450 nm": 48, "550 nm": 61, "633 nm": 62, "650 nm": 61}, "permittivity_at_633_nm": {"ε1": -7.4, "ε2": 20}, "interband_ε2": {"0.5 eV": 83, "0.75 eV": 40, "1 eV": 25, "1.25 eV": 20, "1.5 eV": 20, "2 eV": 19, "3 eV": 10, "5 eV": 5.4}, "plasmonic_quality_−ε1/ε2_at_633_nm": 0.36, "colour_CIELAB": {"L*": 82, "a*": -1, "b*": 11, "C*": 11}, "sunlight_absorbed_by_an_opaque_piece_percent": 36, "daylight_through_a_10_nm_film_percent": 29, "width_of_hyperbolic_range_eV": 0.0, "absorption_of_a_small_sphere_in_water_um2_per_um3": {"400 to 700 nm": 22, "700 to 1350 nm": 5.5}, "mean_interband_ε2_from_800_to_2500_nm": 33}, "structure": {"cell": {"a": 5.698, "c": 7.639}, "sites": [["Mg", "4d", 0, 0.5, 0.25], ["Pd", "8h", 0.2553, 0.2553, 0], ["Cu", "4e", 0, 0, 0.2659], ["B", "2a", 0, 0, 0]], "relaxed_in": "r²SCAN", "starting_structure": "a calculated one from the Alexandria database"}, "ground_state": {"method": "r²SCAN", "program": "dft", "energy_above_hull_meV_per_atom": 13, "magnetic_order": "none"}, "notes_on_the_results": {"notes": ["The free electrons' plasma energy is 4.94 eV (4.6 across c and 5.5 along c). The plasmon is given for light polarised along c, where the crystal conducts best. That polarisation's ε₁ first rises through zero at 6.59 eV, but with an ε₂ of 3.3 that is too damped to count as a plasmon. With such a loss a zero counts only if its width is under a fifth of its energy, and this one's width is 4.79 eV. The lowest zero that is sharp, or has little loss, is the plasmon at 13.15 eV.", "For light polarised along c, the ε₂ of the transitions between bands is already over 1 at 0.3 eV, the lowest energy that is looked at, so no onset is given. A clear window, in which it stays under 1 just above the plasmon, is looked for only where the plasmon lies under 5 eV.", "At 633 nm, depending on the polarisation, it reflects 64% across c and 57% along c, a contrast of 6 points by the unrounded values.", "The absorption of a small sphere of it in water has no strong, clear peak between 0.5 and 5 eV, but rises to 81 μm² per μm³ by 5 eV. The sphere's plasmon needs ε₁ near −3.5 and a small ε₂.", "From 7.56 eV to 8 eV, the highest that is looked at, ε₁ is negative for one polarisation and positive for another, and that is the widest of several such stretches. But to count as hyperbolic it has to be larger in size than ε₂ in both, and no such range is 0.05 eV wide. Within that stretch it comes nearest at 7.99 eV, where ε is −0.26 + 2.7i across c and 0.21 + 2.6i along c."]}, "run_times": {"this_property": ["r²SCAN single point with independent-particle optics (9 atoms, 8×8×8 k-mesh, 128 bands, k·p interpolation between the k-points): 1.8 min on 4 vCPUs (AMD EPYC)."]}}